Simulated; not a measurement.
{"formula": "Cs4TlNp3O12", "space_group": "Im-3m", "property": "magnetic ground state among collinear orders", "method": {"name": "r²SCAN", "program": "dft", "known_error": "On compounds of Ce, Yb and the actinides in our tests, it told rightly whether a magnet has a net moment or is an antiferromagnet in 29 of 41, and gave moments to 30 of 43 that have no magnetic order."}, "notes": ["The moments are spins alone, and a site's is that within a sphere whose radius is about 0.4 of its atom's shortest bond.", "A label such as O2 counts that element's sites, in the structure's order.", "The values with spin–orbit coupling rest on a further run, with no atom moved and the spins started along c. All the others leave it out. A small change in an actinide's spin doesn't show that the coupling matters little.", "A partly filled 5f shell has several states in r²SCAN, and a calculation can end in one that is up to 0.1 eV per atom above the lowest, with another gap and another ranking of the magnetic orders.", "The moments on neptunium are the spins alone, without the orbital moment, which opposes the spin and is usually as large or larger. The real moments on neptunium, and their order, may be quite different, or they may vanish.", "r²SCAN puts the filled 5f levels of neptunium too high and the empty ones too low, so the real gap may be much wider than r²SCAN's, as it was by 1.5 to 2 eV in our tests of three dioxides.", "With spin–orbit coupling a gap in r²SCAN is usually too narrow, so it needn't be nearer the real one than the gap without."], "caution": "Some of these results are doubtful; see the notes after them.", "values": {"magnetic_order": "antiferromagnetic", "kind_of_order_is_decided_in_this_method": true, "net_moment_μB_per_formula_unit": 0.0, "site_moments_μB": {"Np": [0.89, -0.89, 0.0], "O2": [0.04, -0.04, 0.0]}, "with_spin_orbit": {"sizes_of_spin_moments_μB": {"Np": {"from": 0.0, "to": 0.84}}}, "without_it_on_the_same_k_points": {"sizes_of_spin_moments_μB": {"Np": {"from": 0.0, "to": 0.89}}}, "list_of_orders": [{"order": "spins opposed in all of the Np–Np pairs at 4.47 Å and none at 6.36 Å", "energy_meV_per_magnetic_atom": -6.2}, {"order": "the ground state's order (spins opposed in all of the Np–Np pairs at 4.47 Å and all at 6.36 Å)", "energy_meV_per_magnetic_atom": -6.1}, {"order": "spins opposed in none of the Np–Np pairs at 4.47 Å and all at 6.36 Å", "energy_meV_per_magnetic_atom": -0.2}, {"order": "parallel spins", "energy_meV_per_magnetic_atom": 0}]}, "structure": {"cell": {"a": 8.975}, "sites": [["Cs", "8c", 0.25, 0.25, 0.25], ["Tl", "2a", 0, 0, 0], ["Np", "6b", 0, 0.5, 0.5], ["O", "12d", 0.25, 0, 0.5], ["O", "12e", 0.2952, 0, 0]], "relaxed_in": "r²SCAN", "starting_structure": "a calculated one from the Alexandria database"}, "ground_state": {"method": "r²SCAN", "program": "dft", "energy_above_hull_meV_per_atom": 36}, "notes_on_the_results": {"notes": ["By their coarse meshes of k-points, the list's energies can be several meV off.", "Spins are opposed in all of the Np–Np pairs at 4.49 Å and in all at 6.35 Å. The spins form alternating (110) layers, 3.2 Å apart. The pairs that O bridges at over 140° are Np–O–Np at 4.49 Å (180°), all opposed.", "This is the lowest state found from 19 collinear starts. The list's distances and energies, per magnetic atom, are from rougher runs with fewer k-points, on one structure close to the final one. With the two compared states relaxed and with the full k-points, this state lies 6.1 meV per magnetic atom below parallel spins. The order that is lowest in the list ends 109 meV per magnetic atom above this one. The atoms that count as magnetic here are 2/3 of the Np.", "The starting structure's symmetry leaves electrons in a partly filled degenerate level, so strains that split it were tried too, and led to this state. Parallel spins weren't found with the same distortion, so the small difference between the two may hold more than a coupling of the spins.", "Spin–orbit coupling, which the search of orders leaves out, splits an f shell's levels by itself, so the real crystal may gain nothing by distorting.", "A distortion to a lower symmetry strains the crystal by up to 0.3% and shifts atoms by up to 0.09 Å, which is averaged out in the structure that is given. Before that averaging, 1/3 of Np has 6 O (2 at 1.84 and 4 at 2.16 Å) and 2/3 has 6 O (2 at 1.83, 2 at 2.24 and 2 at 2.34 Å)."]}}